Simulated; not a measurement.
{"formula": "Zn4MnSe4S", "space_group": "Imm2", "property": "magnetic ordering temperature, exchange couplings and magnons", "method": {"name": "r²SCAN linear response, with a classical Monte Carlo", "program": "The DFT code and UppASD 6.0.2", "known_error": "On insulators it came within a fifth of the measured ordering temperature for 10 of 16 in our first test, but within a quarter for only 3 of 11 in a second, where it gave 0.5 to 5 times the measured one."}, "notes": ["The spins are turned slightly, with all the electrons free to relax, and the energy is mapped on E = −Σ J e·e over pairs of unit vectors, so a positive J favours parallel spins.", "The response is on a k-mesh of 48 points, with 212 empty bands and a smearing of 0.05 eV.", "The Curie–Weiss temperature is much rougher than an ordering temperature, and can have the wrong sign where couplings compete.", "A coupling's neighbours are the number of such pairs that an atom of its first site has, on average.", "With the same couplings, quantum spins S would have mean-field and Curie–Weiss temperatures (S + 1)/S times as large as these classical ones.", "For Cr, Mn, Fe and Ni, r²SCAN's couplings are about 1.1 to 1.7 times too strong (judging by Alaei et al., arXiv:2504.15764). Classical spins order too low, which partly hides that in the temperature.", "The remaining notes are on the crystal's structure and ground state.", "r²SCAN can choose the wrong magnetic order, or give one to a crystal that really has none."], "caution": "Some of these results are doubtful; see the notes after them.", "values": {"neel_temperature_K": 27, "mean_field_temperature_K": 181, "curie_weiss_temperature_K": -182, "model_keeps_the_order": true, "magnon_bandwidth_meV": 19, "fastest_magnon_speed_km_per_s": 12, "mean_spins_with_what_they_induce_μB": {"Mn": 4.94}, "chief_couplings": [{"pair": "Mn–Mn", "distance_Å": 3.99, "neighbours": 2, "spins": "opposed", "J_meV": -22.6}, {"pair": "Mn–Mn", "distance_Å": 5.66, "neighbours": 2, "spins": "parallel", "J_meV": -0.23}, {"pair": "Mn–Mn", "distance_Å": 6.93, "neighbours": 4, "spins": "opposed", "J_meV": -0.39}, {"pair": "Mn–Mn", "distance_Å": 10.54, "neighbours": 8, "spins": "half opposed", "J_meV": -0.03}]}, "structure": {"cell": {"a": 3.992, "b": 19.918, "c": 5.66}, "sites": [["Zn", "4d", 0, 0.2011, 0], ["Zn", "4d", 0, 0.4024, 0.0028], ["Mn", "2a", 0, 0, 0.0317], ["Se", "4d", 0, 0.1, 0.7536], ["Se", "4d", 0, 0.3017, 0.7516], ["S", "2b", 0, 0.5, 0.7696]], "relaxed_in": "r²SCAN", "starting_structure": "a calculated one, made by putting other elements into a structure from the Materials Project or the Crystallography Open Database and relaxing it with the learned potential PET-OMat"}, "ground_state": {"method": "r²SCAN", "program": "dft", "energy_above_hull_meV_per_atom": 13, "magnetic_order": "antiferromagnetic"}, "notes_on_the_results": {"notes": ["In this calculation it is an insulator.", "All of one atom's couplings add up to: Mn +46.7 meV. In such a sum each counts as positive where it favours this order. The model fades them out between 7 and 14 Å, and each sum is of the faded ones, though the chief couplings are given whole. In the model, parallel spins lie 47 meV per spin above this order, with the structure held.", "In the model this order is stable against every small turn, so no spiral, canting or other order lies lower.", "In one direction its order has next to no stiffness, since its layers or chains are hardly coupled or since couplings cancel, and a lone layer or chain of such spins never quite orders. So the Monte Carlo's figure is only an estimate: the temperature at which the order spreads across the finite sample that was simulated, or across one of its layers. Whether and where the real crystal orders would depend on its anisotropy and on quantum fluctuations, which are left out.", "The magnons are from linear spin-wave theory without anisotropy. The long waves' speed in the slowest direction couldn't be settled.", "The remaining notes are on the crystal's structure and ground state.", "Without a U, the gap in r²SCAN of a compound with moments on an open d shell can be several times too narrow."]}, "run_times": {"this_property": ["r²SCAN single point (20 atoms, 36 k-points, spin-polarised, light settings): 12 s on 16 vCPUs (AMD EPYC).", "r²SCAN single point with exchange couplings (20 atoms, 48 k-points, spin-polarised): 6.0 min on 16 vCPUs (AMD EPYC).", "UppASD, classical Heisenberg Monte Carlo temperature scan with the model's ground state and spin waves (2 spins and 54 couplings per cell, supercells of some thousands of spins): 31 s on 16 vCPUs (Intel Xeon).", "Together these used 1.8 vCPU-hours."]}}